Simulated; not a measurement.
{"formula": "NbHSeS", "space_group": "R3m", "property": "electric field gradients and quadrupole couplings", "method": {"name": "r²SCAN+rVV10", "program": "dft", "known_error": "In our tests on 74 crystals, 83 quadrupole couplings of various elements lay typically 10% from the measured ones, and within 25% four times in five, though small ones can be far off."}, "notes": ["The gradients are for atoms at rest. Vzz is the tensor's principal value of largest size. A coupling is the size of eQVzz/h, for the isotope's tabulated quadrupole moment Q (Stone, IAEA, INDC(NDS)-0833, 2021).", "Our tests had no ²H.", "The remaining notes are on the crystal's structure and ground state.", "The gap in r²SCAN+rVV10 is typically 20 to 30% too narrow, by our tests."], "values": {"sites": {"Nb": {"Vzz_1e21_V_per_m2": -2.85, "asymmetry": 0.0, "Vzz_axis": "along c", "isotope": "93Nb", "quadrupole_coupling_size_MHz": 22.0, "highest_NQR_line_MHz": 3.67}, "H": {"Vzz_1e21_V_per_m2": -0.81, "asymmetry": 0.0, "isotope": "2H", "quadrupole_coupling_size_MHz": 0.056, "highest_NQR_line_MHz": 0.042}, "Se": {"Vzz_1e21_V_per_m2": -3.43, "asymmetry": 0.0}, "S": {"Vzz_1e21_V_per_m2": -2.26, "asymmetry": 0.0, "isotope": "33S", "quadrupole_coupling_size_MHz": 3.79, "highest_NQR_line_MHz": 1.9}}}, "structure": {"cell": {"a": 3.377, "c": 19.512}, "sites": [["Nb", "3a", 0, 0, 0], ["H", "3a", 0, 0, 0.3368], ["Se", "3a", 0, 0, 0.7581], ["S", "3a", 0, 0, 0.5846]], "relaxed_in": "r²SCAN+rVV10", "starting_structure": "a calculated one from the Alexandria database"}, "ground_state": {"method": "r²SCAN+rVV10", "program": "dft", "energy_above_hull_meV_per_atom": 0, "magnetic_order": "none"}, "notes_on_the_results": {"notes": ["By Löwdin's projections, Nb's d orbitals hold 4.05 electrons, and dxy + dx²−y² − (dxz + dyz)/2 − dz² is +0.05, with z along the axis of Vzz. These counts move charge from anions to cations, so they compare only between sites with like neighbours, and to about 0.03 electron. A positive imbalance makes Vzz more positive, but uneven p orbitals, which aren't counted, often outweigh it."]}, "run_times": {"this_property": ["r²SCAN+rVV10 single point with electric field gradients (4 atoms, 722 k-points): 15 s on 4 vCPUs (Intel Xeon).", "r²SCAN+rVV10 single point (4 atoms, 722 k-points): 14 s on 4 vCPUs (Intel Xeon).", "Together these used 1.9 vCPU-minutes."]}}